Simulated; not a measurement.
{"formula": "Ra2AcIrO6", "space_group": "R-3", "property": "band gap", "method": {"name": "HSE06, without phonons or spin–orbit coupling", "program": "dft", "known_error": "In our one test on a magnet of a 4d or 5d metal HSE06's gap was about 2 eV wider than the measured one, and in 44 magnetic insulators of 3d metals it missed by 0.7 eV on average."}, "notes": ["The least direct gap is taken within one spin.", "HSE06's band edges were sought on its k-mesh, at points where the ground state's bands lie at or near their edges, and where its own levels pointed to a narrower gap. So a place that symmetry doesn't fix is usually taken from those bands, and is only rough.", "HSE06 with spin–orbit coupling isn't set up here for magnets.", "Spin–orbit coupling, which is left out, may change this gap.", "Coordinates of k are in the reciprocal axes of the conventional cell.", "The remaining notes are on the crystal's structure and ground state.", "Nearly all the compounds of Ra from which the hull is built are copies of like elements' compounds, so a missing competing phase is likelier than usual.", "Without a U, r²SCAN can turn an insulating oxide or halide with moments into a metal.", "The magnetic orders were compared without spin–orbit coupling, which is strong on Ir, and can change which is lowest.", "r²SCAN can give a metal moments that are too large, or that the real one lacks, and can choose the wrong order."], "caution": "Some of these results are doubtful; see the notes after them.", "structure": {"cell": {"a": 6.223, "c": 15.092}, "sites": [["Ra", "6c", 0, 0, 0.2511], ["Ac", "3a", 0, 0, 0], ["Ir", "3b", 0, 0, 0.5], ["O", "18f", 0.0346, 0.4963, 0.2415]], "relaxed_in": "r²SCAN", "starting_structure": "a guess, made by putting other elements into another crystal's structure, with its cell estimated from like compounds, by learned potentials and a fit to DFT's volumes"}, "values": {"band_gap_eV": 1.16, "gap_type": "indirect", "valence_top_at": "zone-boundary point k = (0.5, 0, 0.5)", "conduction_bottom_at": "near k = (0.09, 0.09, 0)", "least_direct_gap_eV": 1.33, "least_direct_gap_at": "near k = (0.18, 0.18, 0)", "band_gap_with_spin_orbit_eV": null}, "ground_state": {"method": "r²SCAN", "program": "dft", "energy_above_hull_meV_per_atom": 0, "band_gap_eV": 0.0, "band_gap_with_spin_orbit_eV": 0.0, "magnetic_order": "ferromagnetic"}, "notes_on_the_results": {"notes": ["Both edges belong to the minority spin.", "HSE06 can hold up moments and open a false gap in a compound of a 4d or 5d metal that is really a metal, as many ruthenates and molybdates are.", "The structure was relaxed as a metal's, since r²SCAN leaves it no gap.", "The remaining notes are on the crystal's structure and ground state.", "The Ir ions lie on a symmetry axis and, by a rough count from the net moment, may have their d level partly filled. Uniform strains that split it led to no clearly lower state, but no run started from a Jahn–Teller distortion that alternates from ion to ion. So r²SCAN could have missed a gap that needs such a distortion, or an order of the orbitals or charges.", "Spin–orbit coupling takes the ground state's density of states at the Fermi level from 0.27 to 0.14 per eV per atom.", "By the formula's charges, its Ir has four 5d electrons, and in an octahedron spin–orbit coupling usually leaves such an ion with no moment (J = 0). So the real crystal may well have no moments on Ir, and no order of them. In our tests K₂OsBr₆ and Ba₂YIrO₆ kept their moments even with the coupling, though both are really non-magnetic (Warzanowski et al., doi:10.1103/PhysRevB.108.125120, 2023; and Hammerath et al., arXiv:1707.06027, 2017)."]}, "run_times": {"this_property": ["HSE06 single point with band energies (10 atoms, 98 k-points, bands at 8 k-points, spin-polarised): 82 s on 32 vCPUs (Intel Xeon)."]}}